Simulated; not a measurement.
{"material": "amorphous Ge₁₄Sb₁₁Te₇₅", "family": "selector and phase-change alloys", "design": {"base": "Te", "second": "Sb", "second_percent": 11, "third": "Ge", "third_percent": 14, "fourth": null, "fourth_percent": 0}, "nominal_atomic_percent": {"Ge": 14.0, "Sb": 11.0, "Te": 75.0}, "method": "One cell of this glass, which learned potentials quenched from the melt and DFT then relaxed. One cell's values scatter about the glass's. The melts were cooled under a load, which was chosen to bring six trial glasses near their measured densities. So fast a quench leaves more disorder than a real glass has, and the composition may really crystallise or unmix. VASP then calculated the cells in r²SCAN+rVV10 at one k-point, without spin. A cell counts as relaxed if no force is over 0.15 eV/Å. A learned potential proposes how the ions follow a strain or a field, and directions in which it slides are pinned. That can leave one cell's modulus a fifth too high. The moduli are Voigt's averages, an upper bound. Neighbours are counted within 0.4 Å of the sum of their covalent radii but not across four-membered rings, and their means are over the atoms. The mean bond length averages each kind of bond's median. The formation energy is from the elements' crystals and molecules, whose runs had their own cutoff and k-meshes, with no correction. The electrons' responses are plain r²SCAN's. The spectrum is of independent electrons on a finer mesh, with the empty bands raised by HSE06's shift. Tauc's line is fitted where α is 100,000 to 400,000 per cm. The index is at 1550 nm, from that spectrum alone. The index leaves out the defects' absorption, below the Tauc gap or under 0.25 eV in r²SCAN. A nearly gapless cell's index can be a fifth from the others'.", "check_against_measurements": {"summary": "Against measurements on chalcogenide films and glasses, this method's mean error, and its root-mean-square error in a change, were: density 3% low and 4% (32 cases, and 1 with no value); Young's modulus 14% low and 20% (32 cases); index 7% high and 11% (18 cases); dielectric constant κ 4% high and 24% (8 cases, and 2 with no value); Tauc gap 22% low and 29% (27 cases). Over amorphous materials of all sorts, they were 1% high and 2% for 50 bond lengths, and 1% high and 13% for 53 coordination numbers. Between like materials the Tauc gap did no better than predicting no change. There were too few cases to judge dielectric constant κ. No formation energy or thermal conductivity was compared.", "properties": {"density": {"bar": "met", "least_change_taken_as_resolved": "10%"}, "Young's modulus": {"bar": "missed, with an error in a change of 20%, against a bar of 13% and 44% for predicting no change", "least_change_taken_as_resolved": "22%"}, "refractive index": {"bar": "missed, with an error in a change of 11%, against a bar of 3.5% and 22% for predicting no change", "least_change_taken_as_resolved": "13%"}, "mean bond length": {"bar": "missed, with an error in a change of 2.7% among films, against a bar of 2% and 22% for predicting no change", "least_change_taken_as_resolved": "4%"}, "mean coordination number": {"bar": "missed, with an error in a change of 13% (15% among films), against a bar of 10% and 69% for predicting no change", "least_change_taken_as_resolved": "17%"}}, "failed": {"Tauc gap, between like materials": "an error in a change of 29%, against a bar of 9% and 24% for predicting no change"}}, "atoms_in_the_cell": {"Ge": 14, "Sb": 12, "Te": 76}, "density_g_per_cm3": 5.6, "youngs_modulus_gpa": 20.348, "mean_coordination": 2.529, "mean_bond_length_angstrom": 2.787, "formation_energy_ev_per_atom": 0.061, "static_dielectric_constant": 35.024, "refractive_index": 4.736, "tauc_gap_ev": 0.639, "bulk_modulus_gpa": 16.253, "shear_modulus_gpa": 7.879, "electronic_dielectric_constant": 17.754, "hse06_gap_between_levels_at_gamma_ev": 0.798, "failures": [], "structure_from_the_learned_potential": {"cubic_cell_side_angstrom": 15.166, "positions_angstrom": {"Ge": [[9.658, 3.872, 4.37], [9.104, 6.62, 11.283], [10.982, 2.017, 11.54], [13.492, 9.463, 5.978], [2.969, 9.66, 9.289], [9.221, 11.24, 7.184], [4.036, 9.264, 5.688], [12.713, 7.333, 13.479], [10.888, 7.425, 6.469], [14.422, 7.989, 9.526], [13.796, 12.901, 7.61], [14.095, 13.761, 0.488], [13.853, 10.33, 14.576], [3.022, 0.483, 4.43]], "Sb": [[13.805, 1.462, 9.127], [1.988, 11.89, 12.913], [4.684, 14.679, 13.072], [10.753, 0.211, 6.946], [4.382, 7.82, 0.385], [14.508, 4.124, 12.365], [12.865, 3.503, 2.881], [5.92, 3.768, 4.357], [6.048, 10.231, 12.134], [8.24, 4.936, 8.082], [9.662, 1.177, 1.75], [6.073, 7.632, 2.732]], "Te": [[2.593, 2.547, 10.137], [7.115, 0.546, 15.022], [4.006, 8.371, 11.335], [5.657, 3.953, 8.043], [8.138, 12.003, 9.423], [11.37, 3.044, 9.178], [3.824, 4.99, 1.228], [9.511, 10.357, 3.631], [9.949, 3.613, 13.31], [5.138, 2.245, 14.008], [13.402, 6.75, 7.369], [4.509, 10.926, 7.624], [1.409, 14.929, 0.368], [6.613, 4.549, 1.671], [0.231, 3.864, 9.18], [1.503, 3.176, 13.884], [4.468, 12.305, 11.146], [0.861, 2.984, 2.75], [13.132, 5.084, 14.804], [8.337, 7.846, 13.505], [5.961, 6.376, 13.664], [8.417, 1.081, 8.277], [8.012, 4.19, 11.416], [10.218, 4.538, 1.942], [11.769, 6.766, 11.085], [0.739, 14.509, 7.742], [0.009, 7.021, 1.246], [5.408, 1.134, 10.802], [14.027, 12.568, 13.212], [11.322, 9.791, 7.797], [3.894, 5.924, 4.253], [6.815, 14.277, 7.062], [0.651, 15.015, 3.461], [12.76, 1.063, 0.207], [1.594, 7.75, 8.149], [4.973, 10.218, 3.462], [7.815, 9.52, 5.89], [14.782, 11.123, 1.759], [11.795, 13.813, 9.052], [4.952, 7.014, 6.666], [8.013, 5.742, 5.246], [10.497, 14.067, 13.663], [8.359, 1.591, 4.278], [5.829, 14.604, 2.247], [13.36, 1.343, 12.417], [11.484, 9.247, 14.799], [15.076, 8.543, 13.098], [11.966, 3.845, 5.604], [5.606, 10.618, 14.924], [3.854, 4.935, 10.5], [4.188, 13.386, 4.705], [1.406, 11.732, 9.871], [1.127, 12.409, 4.6], [14.088, 0.989, 6.338], [1.122, 3.819, 5.358], [11.307, 12.069, 1.608], [14.024, 10.752, 9.333], [3.442, 12.473, 0.222], [9.403, 15.129, 11.301], [9.942, 10.652, 11.149], [8.053, 7.59, 9.095], [8.899, 13.531, 1.871], [8.695, 8.477, 1.737], [13.398, 12.261, 5.08], [12.158, 0.625, 3.09], [4.134, 1.758, 2.457], [2.905, 1.947, 6.592], [9.599, 13.198, 5.469], [4.489, 14.934, 8.479], [2.123, 5.683, 12.813], [11.984, 8.303, 3.952], [14.146, 6.304, 3.701], [1.659, 9.162, 2.271], [1.418, 8.744, 5.299], [1.822, 14.735, 12.538], [8.79, 11.883, 13.314]]}}, "structure_relaxed_by_dft": {"cubic_cell_side_angstrom": 15.34, "positions_angstrom": {"Ge": [[9.797, 3.793, 4.472], [9.189, 6.732, 11.247], [11.126, 2.085, 11.752], [13.547, 9.345, 6.078], [3.025, 9.673, 9.366], [9.479, 11.397, 7.28], [4.051, 9.277, 5.697], [12.495, 7.609, 13.566], [10.369, 7.77, 6.544], [14.62, 8.015, 9.547], [13.88, 12.965, 7.753], [14.49, 13.859, 0.7], [14.099, 10.354, 14.882], [3.156, 0.452, 4.592]], "Sb": [[13.995, 1.417, 9.354], [2.064, 12.082, 13.068], [4.763, 14.884, 13.074], [10.835, 0.263, 7.246], [4.668, 7.942, 0.404], [14.539, 4.208, 12.499], [13.128, 3.544, 3.203], [5.893, 3.807, 4.412], [6.102, 10.461, 12.167], [8.337, 4.842, 8.036], [9.621, 0.931, 1.933], [6.281, 7.872, 2.873]], "Te": [[2.633, 2.627, 10.243], [7.093, 0.462, 15.05], [4.105, 8.502, 11.456], [5.746, 3.971, 8.0], [8.249, 12.125, 9.453], [11.585, 3.056, 9.375], [4.193, 5.069, 0.972], [9.777, 10.555, 3.527], [9.958, 3.679, 13.456], [5.3, 2.285, 13.925], [13.394, 6.901, 7.45], [4.601, 10.875, 7.682], [1.542, 15.159, 0.333], [6.829, 4.554, 1.776], [0.182, 3.909, 9.475], [1.458, 3.427, 13.94], [4.511, 12.531, 11.096], [1.3, 2.992, 2.778], [12.946, 5.336, 14.978], [8.464, 8.186, 13.311], [6.382, 6.446, 14.06], [8.452, 1.036, 8.587], [8.093, 4.345, 11.554], [10.636, 4.403, 2.077], [11.809, 6.899, 11.094], [0.666, 14.562, 7.813], [14.967, 6.896, 1.115], [5.47, 1.197, 10.823], [14.373, 12.662, 13.589], [11.491, 9.859, 7.994], [3.952, 5.939, 4.232], [6.804, 14.607, 7.022], [0.808, 15.217, 3.492], [13.002, 0.872, 0.544], [1.614, 7.81, 8.224], [5.097, 10.39, 3.58], [8.164, 9.548, 5.958], [15.233, 11.102, 1.855], [11.965, 13.984, 9.29], [4.959, 6.992, 6.641], [8.188, 5.754, 5.258], [10.709, 14.22, 13.876], [8.405, 1.55, 4.463], [5.86, 14.775, 2.189], [13.5, 1.489, 12.696], [11.561, 9.723, 15.018], [14.961, 8.583, 13.161], [12.053, 3.784, 5.815], [5.662, 10.829, 14.948], [3.904, 5.006, 10.66], [4.526, 13.62, 4.854], [1.504, 11.785, 9.954], [0.959, 12.513, 4.639], [14.22, 0.995, 6.571], [0.953, 3.85, 5.367], [11.362, 12.234, 1.586], [14.245, 10.841, 9.468], [3.513, 12.734, 0.186], [9.621, 15.313, 11.462], [10.057, 10.869, 11.249], [8.136, 7.547, 8.985], [8.658, 13.553, 1.883], [8.624, 8.955, 1.558], [13.554, 12.452, 5.158], [12.116, 0.389, 3.182], [4.119, 1.886, 2.594], [2.87, 2.014, 6.688], [9.906, 13.376, 5.63], [4.508, 15.207, 8.44], [2.217, 5.871, 12.865], [11.881, 8.399, 4.036], [14.17, 6.276, 3.7], [1.659, 8.949, 2.309], [1.452, 8.724, 5.193], [1.764, 14.92, 12.747], [8.88, 12.198, 13.357]]}}, "run_times": ["melt and quench on a learned NEP in LAMMPS, and an anneal on PET-MAD-S 1.6, 6 runs (97 to 102 atoms): 942 to 1,255 s each on 4 vCPUs (AMD EPYC).", "r²SCAN+rVV10 relaxation in VASP, 6 runs (97 to 102 atoms): 787 to 1,728 s each on 16 vCPUs (AMD EPYC, Intel Xeon).", "r²SCAN response to a field in VASP, with no result, 2 runs: 114 to 146 s each on 16 vCPUs (AMD EPYC).", "r²SCAN+rVV10 elastic constants in VASP, 6 runs (97 to 102 atoms): 1,024 to 1,544 s each on 16 vCPUs (AMD EPYC, Intel Xeon).", "HSE06 levels in VASP, 4 runs (97 to 102 atoms): 205 to 317 s each on 16 vCPUs (AMD EPYC, Intel Xeon).", "r²SCAN optical spectrum in VASP, 4 runs (97 to 102 atoms): 697 to 1,014 s each on 16 vCPUs (AMD EPYC).", "r²SCAN response to a field in VASP, 2 runs (98 to 102 atoms): 1,754 to 4,605 s each on 16 vCPUs (AMD EPYC, Intel Xeon).", "r²SCAN+rVV10 force constants in VASP, 2 runs (98 to 102 atoms): 710 to 1,046 s each on 16 vCPUs (AMD EPYC, Intel Xeon)."]}